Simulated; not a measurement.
{"formula": "SrSmAlO4", "space_group": "I4mm", "property": "electric field gradients and quadrupole couplings", "method": {"name": "r²SCAN", "program": "our DFT code", "known_error": "In our tests on 74 crystals, 83 quadrupole couplings of various elements lay typically 10% from the measured ones, and within 25% four times in five, though small ones can be far off."}, "notes": ["The gradients are for atoms at rest. Vzz is the tensor's principal value of largest size. A coupling is the size of eQVzz/h, for the isotope's tabulated quadrupole moment Q (Stone, IAEA, INDC(NDS)-0833, 2021). A site's number counts its element's sites in the structure's order.", "Any hyperfine field from the 4f moments of Sm is left out.", "The remaining notes are on the crystal's structure and ground state.", "Sm is calculated as trivalent, with its 4f electrons held in the core, so their moment and levels are left out. Its PAW file is pslibrary's, regenerated with an added f projector that was set by agreement with VASP.", "Sm's empty 4f level may really lie below the conduction band, and narrow the gap.", "The gap in r²SCAN is usually too narrow, unless a real 4f level lies inside it."], "values": {"sites": {"Sr": {"Vzz_1e21_V_per_m2": -3.84, "asymmetry": 0.0, "isotope": "87Sr", "quadrupole_coupling_size_MHz": 28.3, "highest_NQR_line_MHz": 4.72}, "Sm": {"Vzz_1e21_V_per_m2": null}, "Al": {"Vzz_1e21_V_per_m2": 1.65, "asymmetry": 0.0, "Vzz_axis": "along c (towards a neighbouring O)", "isotope": "27Al", "quadrupole_coupling_size_MHz": 5.84, "highest_NQR_line_MHz": 1.75}, "O1": {"Vzz_1e21_V_per_m2": 2.5, "asymmetry": 0.0, "isotope": "17O", "quadrupole_coupling_size_MHz": 1.55, "highest_NQR_line_MHz": 0.465}, "O2": {"Vzz_1e21_V_per_m2": -2.35, "asymmetry": 0.0, "isotope": "17O", "quadrupole_coupling_size_MHz": 1.45, "highest_NQR_line_MHz": 0.436}, "O3": {"Vzz_1e21_V_per_m2": 2.44, "asymmetry": 0.27, "isotope": "17O", "quadrupole_coupling_size_MHz": 1.51, "highest_NQR_line_MHz": 0.447}}}, "structure": {"cell": {"a": 3.717, "c": 12.271}, "sites": [["Sr", "2a", 0, 0, 0], ["Sm", "2a", 0, 0, 0.2838], ["Al", "2a", 0, 0, 0.6412], ["O", "2a", 0, 0, 0.4771], ["O", "2a", 0, 0, 0.805], ["O", "4b", 0, 0.5, 0.1512]], "relaxed_in": "r²SCAN", "starting_structure": "a calculated one from the Materials Project"}, "ground_state": {"method": "r²SCAN", "program": "our DFT code", "energy_above_hull_meV_per_atom": 8, "magnetic_order_without_4f_moments": "none"}, "notes_on_the_results": {"notes": ["In 10²¹ V/m², Vzz comes out as −12.9 (asymmetry 0.00) at Sm. That isn't given as a value, since the 4f electrons are frozen as a round shell, which leaves out their own gradient.", "By Löwdin's projections, Al's p orbital along the axis of Vzz holds 0.46 electrons, and the two across it 0.46 each on average. These counts move charge from anions to cations, so they compare only between sites with like neighbours, and to about 0.03 electron. In our tests an imbalance of under 0.2 electron followed the gradient poorly."]}, "run_times": {"this_property": ["Our DFT code, r²SCAN single point with electric field gradients (7 atoms, 512 k-points): 10 s on 4 vCPUs (Intel Xeon).", "Our DFT code, r²SCAN single point (7 atoms, 512 k-points): 10 s on 4 vCPUs (Intel Xeon).", "Together these used 80 vCPU-seconds."]}}